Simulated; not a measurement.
{"formula": "Sr2MnAs2", "space_group": "Ibam", "property": "lattice thermal conductivity", "of": {"temperature_K": 300}, "method": {"name": "the phonons' Boltzmann equation with three-phonon, four-phonon and isotope scattering but none by spins, and wave-like tunnelling between branches, on forces from r²SCAN+rVV10", "program": "The DFT code, phono3py 4.13 and FourPhonon 1.3, with our own scripts for the force constants", "known_error": "In our test of r²SCAN near 300 K on 44 crystals that are bonded in three dimensions, it lay typically 13% above single crystals' measured values and 50% above polycrystals', and one in ten was off by a factor of 2. None of those was a metal or a magnet, or held hydrogen."}, "notes": ["The crystal is taken as perfectly ordered, and any mixing of its elements on one kind of site, as in a solid solution, would usually lower the conductivity, and greatly if their masses differ widely.", "The conductivity is a mean over directions, for the perfect lattice as it is at 0 K, whether or not that survives to this temperature.", "The force constants were fitted to the forces in 64 randomly displaced supercells, with Born charges found by perturbation theory with PBEsol+U, on the crystal as relaxed in that, with a U of 3.9 eV on Mn.", "The strongest bonds set the cubic forces' share, which says little of a loosely held atom.", "The carriers' medians are weighted by the heat that each mode carries, and that of the free path needn't be the product of the other two. These medians follow whichever modes still carry the heat, so more scattering can raise them.", "Branches are counted from the lowest at each wavevector.", "The phonons' mesh has 990 wavevectors, and a listed mode's share of the heat is that of all its equivalent wavevectors together. The modes nearest Γ also stand for the longer waves that the mesh misses, so their shares, and those of the lowest frequencies, depend on the mesh.", "Tunnelling between branches is in the conductivity, and is left out of the shares of the heat and of the medians.", "The heat capacity and the diffusivity too are the vibrations' alone.", "Wavevectors q are in the reciprocal axes of the conventional cell. After ≡ comes the shortest equivalent one.", "The remaining notes are on the crystal's structure and ground state.", "Without a U, the gap in r²SCAN+rVV10 of a compound with moments on an open d shell can be several times too narrow.", "r²SCAN+rVV10 can choose the wrong magnetic order, or give one to a crystal that really has none."], "structure": {"cell": {"a": 6.72, "b": 12.798, "c": 6.26}, "sites": [["Sr", "8j", 0.1847, 0.3575, 0], ["Mn", "4a", 0, 0, 0.25], ["As", "8j", 0.2134, 0.1117, 0]], "relaxed_in": "r²SCAN+rVV10", "starting_structure": "a calculated one, made by putting other elements into a structure from the Materials Project or the Crystallography Open Database and relaxing it with the learned potential PET-OMat"}, "values": {"conductivity_W_per_m_K": 2.8, "conductivity_by_axis_W_per_m_K": {"a": 2.5, "b": 2.2, "c": 3.7}, "isotopically_pure_conductivity_W_per_m_K": 2.8, "conductivity_in_100_nm_grains_W_per_m_K": 2.1, "conductivity_by_axis_within_one_100_nm_grain_W_per_m_K": {"a": 1.8, "b": 1.6, "c": 2.8}, "frequency_below_which_heat_is_carried_in_100_nm_grains_cm-1": {"50%": 59, "90%": 128}, "percent_of_heat_by_the_lowest_three_branches_in_100_nm_grains": 59, "lattice_thermal_diffusivity_mm2_per_s": 1.9, "isochoric_heat_capacity_MJ_per_m3_K": 1.48, "heat_carriers": {"median_free_path_nm": 25, "median_speed_km_per_s": 2.2, "median_lifetime_ps": 10, "percent_of_heat_capacity_that_carries_half_the_heat": 1.5}, "frequency_below_which_heat_is_carried_cm-1": {"50%": 48, "90%": 118}, "percent_of_heat_by_frequency_cm-1": {"0 to 20": 15, "20 to 40": 26, "40 to 60": 22, "60 to 80": 11, "80 to 100": 9, "100 to 120": 8, "120 to 140": 5, "over 140": 5}, "percent_of_heat_by_branch": {"1": 22, "2": 24, "3": 24, "4": 3, "5": 2, "6": 2, "7 to 30": 23}, "modes_that_carry_the_most_heat": [{"branch": 3, "at": "q = (1/9, 1/5, 1/11)", "equivalent_wavevectors": 8, "frequency_cm-1": 38, "speed_km_per_s": 4.1, "lifetime_ps": 26, "percent_of_heat": 2.9}, {"branch": 3, "at": "q = (0, 1/5, 1/11)", "equivalent_wavevectors": 4, "frequency_cm-1": 29, "speed_km_per_s": 4.0, "lifetime_ps": 35, "percent_of_heat": 2.0}, {"branch": 1, "at": "q = (0, 1/5, 0)", "equivalent_wavevectors": 2, "frequency_cm-1": 12, "speed_km_per_s": 2.2, "lifetime_ps": 180, "percent_of_heat": 1.9}, {"branch": 1, "at": "q = (0, 0, 1/11)", "equivalent_wavevectors": 2, "frequency_cm-1": 11, "speed_km_per_s": 2.3, "lifetime_ps": 170, "percent_of_heat": 1.8}, {"branch": 3, "at": "q = (1/9, 1/5, 0)", "equivalent_wavevectors": 4, "frequency_cm-1": 32, "speed_km_per_s": 4.1, "lifetime_ps": 26, "percent_of_heat": 1.6}, {"branch": 3, "at": "q = (1/9, 0, 1/11)", "equivalent_wavevectors": 4, "frequency_cm-1": 32, "speed_km_per_s": 4.3, "lifetime_ps": 22, "percent_of_heat": 1.5}, {"branch": 2, "at": "q = (1/9, 0, 1/11)", "equivalent_wavevectors": 4, "frequency_cm-1": 17, "speed_km_per_s": 2.4, "lifetime_ps": 67, "percent_of_heat": 1.4}, {"branch": 2, "at": "q = (0, 1/5, 0)", "equivalent_wavevectors": 2, "frequency_cm-1": 12, "speed_km_per_s": 2.2, "lifetime_ps": 130, "percent_of_heat": 1.4}], "heat_capacity_weighted_anharmonic_linewidth_percent_of_frequency": 1.5, "cubic_forces_at_classical_thermal_displacements_percent_of_harmonic": 18, "four_phonon_percent_of_heat_carrying_phonons_scattering": 7, "tunnelling_percent_of_conductivity": 5}, "ground_state": {"method": "r²SCAN+rVV10", "program": "dft", "energy_above_hull_meV_per_atom": 0, "magnetic_order": "antiferromagnetic"}, "notes_on_the_results": {"notes": ["The forces are those of the antiferromagnetic state that was calculated, at 0 K. Its spins then have less symmetry than the crystal, so the fit averages the force constants over their domains, and misses the harmonic forces by 0.5%. Heat that the spins carry is left out, and so is their scattering of phonons. That scattering would lower the lattice's part, above all where the spins are disordered. In our test at 300 K, MnF₂, MnO and MnTe, and NiO and Fe₂O₃ with a U, came out at 0.7 to 1.4 times their measured conductivities, but Cr₂O₃ at 3.4 times.", "The conductivity would be 8% higher without four-phonon scattering, and 1% lower in the relaxation-time approximation.", "Our own correction for the longest sound waves, which phono3py's mesh samples poorly, gives 10% of the conductivity.", "The grains' walls are taken to scatter every phonon. The conductivity in grains includes 0.15 W/(m K) of tunnelling, which was calculated again with the walls' scattering added to the modes' widths. The values by axis within one grain include tunnelling.", "Tunnelling isn't calculated again for the mean values without four-phonon scattering and with one isotope of each element, but is held at 0.15 W/(m K).", "By the fitted force constants, the lowest optical mode at Γ is 82 cm⁻¹, moving the atoms mostly along b, with 75% of its kinetic energy on Sr, 15% on As and 10% on Mn; and the lowest mode of the waves that double the cell, at the zone-boundary point q = (0, 0, 1) ≡ (0, 1, 0), is 40 cm⁻¹, moving the atoms mostly along a, with 49% of its kinetic energy on As, 35% on Sr and 17% on Mn. A mode can be low because its atoms are heavy, so these shares needn't show which atom is held most loosely.", "A separate calculation of its harmonic spectrum, by frozen waves, found no imaginary mode at its own wavevectors."]}, "run_times": {"this_property": ["Drawing of randomly displaced supercells: 1 s on 4 vCPUs (AMD EPYC).", "r²SCAN+rVV10 single point, 68 runs (spin-polarised): from 34 s (60 atoms, 6 k-points) to 2.9 min (100 atoms, 2×2×2 k-mesh) on 16 vCPUs (AMD EPYC), summing to 83 min.", "PBEsol+U single point (20 atoms, 25 k-points, spin-polarised): 24 s on 4 vCPUs (AMD EPYC).", "PBEsol+U single point (20 atoms, 100 k-points, spin-polarised): 24 s on 16 vCPUs (AMD EPYC).", "PBEsol+U relaxation (20 atoms, 25 k-points, spin-polarised, 6 steps): 19 s on 16 vCPUs (AMD EPYC).", "PBEsol+U single point with band energies, 3 runs (20 atoms, 100 k-points, spin-polarised): from 22 s (bands at 10 k-points) to 49 s (bands at 64 k-points) on 16 vCPUs (AMD EPYC), summing to 94 s.", "PBEsol+U DFPT permittivity and Born charges with their ground state (20 atoms, 60 k-points, further k-points of its own for the field's response, spin-polarised): 3.3 min on 16 vCPUs (AMD EPYC).", "phono3py and FourPhonon, phonon Boltzmann transport with three-phonon scattering and randomly sampled four-phonon processes, after a fit of force constants to given forces (10 atoms, 990 three-phonon q-points): 3.5 min on 16 vCPUs (AMD EPYC).", "Together these used 25 vCPU-hours."]}}